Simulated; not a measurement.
{"formula": "SrAu2In6", "space_group": "P4/mmm", "property": "Bader charges", "method": {"name": "r²SCAN, with Bader's analysis of the density", "program": "our DFT code", "known_error": "In our tests on over 100 crystals, our DFT code's and VASP's mean charges of an element differed by 0.01 e in the median, and by about 0.3 e at most, in perchlorates, where our DFT code's match a calculation with all the electrons."}, "notes": ["Sites are numbered by element in the order of the structure's list, and are given only where an element's atoms differ by 0.05 e or more.", "A Bader charge is not an oxidation state: in a salt it's usually smaller, and in an alloy it also counts how the atoms share the space.", "Our own script averages the atoms' charges, and gives any maximum of the density on a bond between two like atoms of a non-metal or metalloid to those atoms.", "Electrons between the atoms, as in an electride, count as an atom's unless the density has a maximum there.", "The values leave out spin–orbit coupling."], "structure": {"cell": {"a": 4.487, "c": 11.335}, "sites": [["Sr", "1a", 0, 0, 0], ["Au", "2h", 0.5, 0.5, 0.1193], ["In", "1b", 0, 0, 0.5], ["In", "1d", 0.5, 0.5, 0.5], ["In", "4i", 0, 0.5, 0.2763]], "relaxed_in": "r²SCAN", "starting_structure": "a calculated one from the Alexandria database"}, "values": {"mean_charges_e": {"Sr": 1.48, "Au": -1.01, "In": 0.09}, "charges_of_unlike_sites_e": {"In1": -0.03, "In2": 0.0, "In3": 0.14}, "mean_basin_volumes_Å3": {"Sr": 20.4, "Au": 29.4, "In": 24.8}}, "ground_state": {"method": "r²SCAN", "program": "our DFT code", "energy_above_hull_meV_per_atom": 102, "magnetic_order": "none"}, "run_times": {"this_property": ["Our DFT code, r²SCAN single point with Bader charges (9 atoms, 384 k-points): 21 s on 4 vCPUs (AMD EPYC)."]}}